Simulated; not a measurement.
{"formula": "Ca3CrN3", "space_group": "Cmcm", "property": "phonon spectrum", "method": {"name": "harmonic phonons by finite displacements in r²SCAN", "program": "The DFT code for the forces and phonopy 4.13 for the interpolation, with our own scripts for the force constants and sums", "known_error": "In our tests of r²SCAN on magnetic insulators, mostly with a U, the highest optical frequency at Γ, without any longitudinal shift, was typically 1% from the measured one and at worst 35% (17 crystals), and the entropy, which lacks the spins' part, up to 22% too low (4)."}, "notes": ["The force constants are from frozen waves at 8 distinct wavevectors, on a superlattice that is at least 16 Å across.", "The LO–TO splitting is from Born charges and ε∞ found by perturbation theory with PBEsol+U, on the crystal as relaxed in PBEsol+U, with a U of 2.8 eV on Cr, so the longitudinal modes and the highest frequency are less sure than the rest.", "The optical frequencies at Γ are without the shift of the longitudinal modes.", "The sums over the modes are given whether or not the crystal survives to each temperature, and leave out anharmonicity, thermal expansion and the spins' part.", "An instability between the calculated wavevectors could be missed, as could a weak one to a uniform strain.", "The Debye temperature is that of a Debye spectrum with the same mean frequency, and can lie far from the usual one, which rests on the sound waves.", "The dispersion's lines are in the reciprocal axes of the conventional cell, and run from Γ up to the wave that doubles the primitive cell. A point with * is interpolated, which is least sure for the lowest branches, and can make a real mode imaginary. At ζ = 0 the longitudinal modes have their shift for that direction.", "Wavevectors q are in the reciprocal axes of the conventional cell. After ≡ comes the shortest equivalent one.", "The remaining notes are on the crystal's structure and ground state.", "r²SCAN can choose the wrong magnetic order, or give one to a crystal that really has none."], "caution": "The crystal's structure or ground state is in some doubt; see the notes after the results.", "structure": {"cell": {"a": 8.437, "b": 10.201, "c": 5.018}, "sites": [["Ca", "4c", 0, 0.1078, 0.25], ["Ca", "8g", 0.2157, 0.3828, 0.25], ["Cr", "4c", 0, 0.6951, 0.25], ["N", "4c", 0, 0.8751, 0.25], ["N", "8g", 0.1914, 0.628, 0.25]], "relaxed_in": "r²SCAN", "starting_structure": "a measured one from the Crystallography Open Database"}, "values": {"has_imaginary_modes": false, "highest_frequency_cm-1": 827, "optical_frequencies_at_gamma_cm-1": [91, 148, 168, 172, 177, 180, 189, 201, 202, 203, 207, 209, 213, 218, 219, 227, 241, 278, 278, 287, 305, 307, 308, 308, 312, 318, 322, 333, 348, 375, 380, 431, 457, 642, 660, 668, 722, 780, 782], "highest_longitudinal_frequency_at_gamma_cm-1": 820, "frequencies_at_zone_boundary_cm-1": {"q = (1, 0, 0) ≡ (0, 1, 0)": [83, 117, 127, 136, 137, 153, 153, 163, 166, 194, 199, 203, 221, 223, 228, 232, 233, 237, 244, 251, 264, 264, 266, 274, 290, 299, 305, 319, 327, 328, 337, 355, 407, 422, 431, 442, 650, 664, 689, 743, 768, 819], "q = (1/2, 1/2, 0)": [86, 89, 98, 112, 145, 165, 174, 176, 176, 181, 191, 195, 196, 208, 222, 226, 227, 240, 254, 264, 270, 273, 286, 290, 303, 306, 306, 315, 316, 321, 352, 355, 372, 377, 453, 476, 651, 658, 695, 752, 779, 818], "q = (0, 0, 1/2)": [114, 114, 119, 119, 127, 127, 166, 166, 196, 196, 212, 212, 213, 213, 228, 228, 232, 232, 249, 249, 257, 257, 301, 301, 307, 307, 334, 334, 335, 335, 359, 359, 407, 407, 460, 460, 654, 654, 683, 683, 775, 775], "q = (1/2, 1/2, 1/2)": [129, 129, 145, 145, 147, 147, 174, 174, 195, 195, 198, 198, 207, 207, 218, 218, 240, 240, 249, 249, 272, 272, 286, 286, 311, 311, 331, 331, 353, 353, 372, 372, 382, 382, 456, 456, 650, 650, 717, 717, 770, 770], "q = (1, 0, 1/2)": [131, 131, 161, 161, 168, 168, 187, 187, 193, 193, 199, 199, 215, 215, 221, 221, 225, 225, 244, 244, 252, 252, 290, 290, 302, 302, 328, 328, 347, 347, 364, 364, 408, 408, 446, 446, 673, 673, 691, 691, 784, 784]}, "dispersion_cm-1": {"(ζ, 0, 0)": {"ζ = 0": [0, 0, 0, 91, 153, 168, 172, 177, 180, 189, 201, 202, 203, 209, 213, 218, 219, 227, 241, 258, 278, 280, 287, 305, 307, 308, 311, 318, 318, 322, 333, 348, 375, 380, 457, 506, 642, 660, 668, 780, 782, 820], "ζ = 1/2*": [73, 79, 117, 122, 143, 151, 161, 163, 188, 194, 196, 200, 200, 206, 213, 235, 241, 244, 244, 256, 268, 271, 276, 290, 304, 306, 307, 313, 321, 324, 344, 361, 371, 386, 456, 478, 641, 673, 683, 761, 770, 827], "ζ = 1": [83, 117, 127, 136, 137, 153, 153, 163, 166, 194, 199, 203, 221, 223, 228, 232, 233, 237, 244, 251, 264, 264, 266, 274, 290, 299, 305, 319, 327, 328, 337, 355, 407, 422, 431, 442, 650, 664, 689, 743, 768, 819]}, "(0, ζ, 0)": {"ζ = 0": [0, 0, 0, 91, 148, 168, 172, 177, 180, 189, 201, 202, 204, 207, 209, 213, 218, 227, 241, 263, 278, 278, 305, 307, 307, 308, 311, 318, 322, 322, 333, 349, 375, 380, 431, 457, 660, 668, 696, 722, 780, 803], "ζ = 1/2*": [60, 66, 104, 112, 156, 158, 161, 163, 176, 177, 193, 193, 211, 218, 223, 225, 229, 235, 241, 254, 265, 274, 295, 300, 302, 303, 308, 318, 319, 326, 334, 366, 377, 407, 428, 448, 660, 663, 692, 731, 773, 812], "ζ = 1": [83, 117, 127, 136, 137, 153, 153, 163, 166, 194, 199, 203, 221, 223, 228, 232, 233, 237, 244, 251, 264, 264, 266, 274, 290, 299, 305, 319, 327, 328, 337, 355, 407, 422, 431, 442, 650, 664, 689, 743, 768, 819]}, "(0, 0, ζ)": {"ζ = 0": [0, 0, 0, 91, 148, 168, 172, 177, 180, 190, 201, 202, 203, 207, 209, 213, 218, 219, 241, 266, 278, 278, 287, 307, 307, 308, 311, 312, 318, 322, 348, 375, 380, 386, 431, 457, 642, 660, 668, 722, 780, 782], "ζ = 1/4*": [61, 64, 102, 120, 142, 154, 158, 171, 176, 193, 194, 208, 212, 213, 223, 225, 225, 232, 239, 260, 269, 284, 293, 298, 304, 311, 322, 323, 325, 330, 351, 370, 395, 395, 440, 462, 646, 663, 664, 711, 778, 778], "ζ = 1/2": [114, 114, 119, 119, 127, 127, 166, 166, 196, 196, 212, 212, 213, 213, 228, 228, 232, 232, 249, 249, 257, 257, 301, 301, 307, 307, 334, 334, 335, 335, 359, 359, 407, 407, 460, 460, 654, 654, 683, 683, 775, 775]}}, "density_of_states": {"bin_width_cm-1": 50, "percent_of_modes": [0, 2, 8, 17, 18, 12, 14, 8, 2, 3, 0, 0, 1, 6, 2, 4, 1]}, "mean_frequency_cm-1": 320, "mean_frequency_by_element_cm-1": {"Ca": 213, "Cr": 311, "N": 431}, "debye_temperature_of_the_mean_frequency_K": 614, "widest_gap_cm-1": 135, "branch_groups": [{"branches": 36, "range_cm-1": [0, 506], "kinetic_energy_percent": {"Ca": 50, "N": 37, "Cr": 14}}, {"branches": 6, "range_cm-1": [641, 827], "kinetic_energy_percent": {"N": 81, "Cr": 19}}], "zero_point_energy_meV_per_atom": 59.5, "vibrational_free_energy_meV_per_atom": {"50 K": 59, "100 K": 58, "200 K": 49, "298 K": 32, "600 K": -59, "1000 K": -236}, "vibrational_entropy_J_per_K_mol_atoms": {"50 K": 0.8, "100 K": 4.3, "200 K": 13.2, "298 K": 20.6, "600 K": 36.0, "1000 K": 48.2}, "isochoric_heat_capacity_J_per_K_mol_atoms": {"50 K": 2.3, "100 K": 8.7, "200 K": 16.7, "298 K": 20.1, "600 K": 23.5, "1000 K": 24.4}, "isochoric_specific_heat_at_298_K_J_per_g_K": 0.657, "mean_on_site_force_constant_N_per_m": {"Ca": 118, "Cr": 419, "N": 184}, "rms_displacement_along_one_axis_at_298_K_Å": {"Ca": 0.08, "Cr": 0.065, "N": 0.084}, "rms_displacement_along_one_axis_at_0_K_Å": {"Ca": 0.047, "Cr": 0.038, "N": 0.059}, "rms_displacement_by_axis_at_298_K_Å": {"Ca": {"a": 0.081, "b": 0.082, "c": 0.077}, "Cr": {"a": 0.067, "b": 0.062, "c": 0.066}, "N": {"a": 0.081, "b": 0.084, "c": 0.088}}}, "ground_state": {"method": "r²SCAN", "program": "dft", "energy_above_hull_meV_per_atom": 0, "magnetic_order": "antiferromagnetic"}, "notes_on_the_results": {"notes": ["The zone's boundary is listed only where a wave doubles the cell. The softest mode there has 48% of its kinetic energy on Ca, 27% on Cr and 26% on N, and moves the atoms mostly along a. N moves furthest.", "The forces are those of its calculated antiferromagnetic order at 0 K.", "The remaining notes are on the crystal's structure and ground state.", "An estimate puts this formula's other structure higher. It rests on a stored DFT result in the DFT code's r²SCAN+rVV10, shifted by a fit to the scale of the DFT code's r²SCAN. Only the shift depends on a structure that a learned potential relaxed.", "Without a U, the gap in r²SCAN of a compound with moments on an open d shell can be several times too narrow."]}, "run_times": {"this_property": ["r²SCAN single point, 48 runs (spin-polarised): from 38 s (14 atoms, 256 k-points) to 3.0 min (28 atoms, 128 k-points) on 16 vCPUs, summing to 74 min.", "r²SCAN single point, 35 runs (spin-polarised): from 88 s (28 atoms, 128 k-points) to 4.4 min (56 atoms, 64 k-points) on 16 vCPUs (AMD EPYC), summing to 1.7 h.", "PBEsol+U single point, 6 runs (14 atoms, spin-polarised): from 8 s (24 k-points, light settings) to 41 s (192 k-points) on 4 vCPUs (AMD EPYC), summing to 2.2 min.", "PBEsol+U search for the lowest filling of the orbitals, 2 runs (14 atoms, 3×3×3 k-mesh, spin-polarised, light settings): 14 to 21 s each on 4 vCPUs (AMD EPYC).", "PBEsol+U relaxation (14 atoms, 90 k-points, spin-polarised, 6 steps): 14 s on 16 vCPUs (AMD EPYC).", "PBEsol+U single point with band energies (14 atoms, 192 k-points, bands at 97 k-points, spin-polarised): 30 s on 16 vCPUs (AMD EPYC).", "PBEsol+U single point with band energies (14 atoms, 192 k-points, bands at 4 k-points, spin-polarised): 36 s on 4 vCPUs (AMD EPYC).", "PBEsol+U DFPT permittivity and Born charges with their ground state (14 atoms, 192 k-points, 768-point k-mesh for the field's response in a reduced basis, 1,280-point k-mesh for the sum of the electric susceptibility, spin-polarised): 7.4 min on 16 vCPUs (AMD EPYC).", "phonopy, phonon spectrum and thermal properties from given force constants (14 atoms): 3 s on 4 vCPUs (AMD EPYC).", "phonopy, phonon density of states from given force constants (14 atoms): 2 s on 4 vCPUs (AMD EPYC).", "phonopy, phonon dispersion from given force constants (14 atoms): 2 s on 4 vCPUs (AMD EPYC).", "Together these used 49 vCPU-hours."]}}